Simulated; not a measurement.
{"formula": "GdPd2Si", "space_group": "Pnma", "property": "surface energy and work function", "of": {"face": "(1 0 1)", "termination": "Gd, with Gd at 0.28 Å and Pd2Si at 0.53 Å beneath it as cut"}, "method": {"name": "r²SCAN on a slab", "program": "dft", "known_error": "In our r²SCAN tests on four faces of Fe and Ni, work functions were 0.25 to 1.0 eV too low, and Fe's mean surface energy matched measurement; other magnets' are untested."}, "notes": ["The slab was started in the crystal's magnetic order, and no other was tried at the face.", "The surface stress is rough: in our test on one face of a metal, it went from 0.8 to 1.9 N/m with the mesh and the thickness.", "The moments are sizes, for each element's outermost atoms, however deep those lie. Each is within a sphere whose radius is about 0.4 of its atom's shortest bond, so a change in that bond at the face changes the value by that alone.", "The cut breaks 25.0 Gd–Pd (3.03 to 3.51 Å), 9.4 Gd–Si (2.99 to 3.03 Å), 6.2 Pd–Pd (3.08 Å) and 6.2 Pd–Si (2.49 Å) bonds per nm², for the two new faces together.", "The slab is bare and stoichiometric. A learned potential (PET-OMat, with Tb for Gd) chose its cut and starting positions, from which r²SCAN relaxed it. A reconstruction may have been missed, and no other thickness was tried.", "The remaining notes are on the crystal's structure and ground state.", "r²SCAN can choose the wrong magnetic order in a metal."], "caution": "The crystal's structure or ground state is in some doubt; see the notes after the results.", "structure": {"cell": {"a": 7.427, "b": 6.907, "c": 5.554}, "sites": [["Gd", "4c", 0.0312, 0.25, 0.1439], ["Pd", "8d", 0.1752, 0.0519, 0.5939], ["Si", "4c", 0.3766, 0.25, 0.8539]], "relaxed_in": "r²SCAN", "starting_structure": "a calculated one from the Open Quantum Materials Database", "slab": {"atoms": 48, "thickness_A": 13.3, "surface_cell": {"a": 6.91, "b": 9.27, "gamma": 90.0}}}, "values": {"surface_energy_J_per_m2": 1.36, "work_function_eV": 3.03, "tensile_surface_stress_averaged_over_directions_N_per_m": 1.0, "outer_atoms_move_out_from_slab_middle_A": {"Gd": -0.15}, "moment_within_spheres_of_topmost_atoms_μB": {"Gd": 7.05}, "their_moment_within_spheres_in_the_crystal_μB": {"Gd": 7.08}}, "ground_state": {"method": "r²SCAN", "program": "dft", "energy_above_hull_meV_per_atom": 0, "magnetic_order": "ferromagnetic", "kind_of_order_is_decided_in_this_method": false}, "notes_on_the_results": {"notes": ["The remaining notes are on the crystal's structure and ground state.", "The magnetic order is undecided, since the lowest states are too close to rank with confidence."]}, "run_times": {"this_property": ["The learned potential PET-OMat, first guess at the structure, which DFT may not use (16 atoms): 7 s on 4 vCPUs (Intel Xeon).", "The learned potential PET-OMat, screening and relaxations of candidate slabs, 3 runs (at most 96 atoms): from 61 s (1 face) to 3.2 min (13 faces) on 16 vCPUs (AMD EPYC), summing to 5.3 min.", "r²SCAN relaxation in a fixed cell, 3 runs (spin-polarised, cell with vacuum): from 54 s (32 atoms, 42 k-points, 4 steps) to 3.1 min (48 atoms, 24 k-points, 5 steps) on 16 vCPUs, summing to 5.7 min.", "r²SCAN single point, 6 runs (spin-polarised): from 57 s (32 atoms, 80 k-points, cell with vacuum) to 12 min (48 atoms, 48 k-points, cell with vacuum) on 16 vCPUs, summing to 23 min.", "Together these used 9.1 vCPU-hours.", "These runs were for 3 cuts of its faces together."]}}